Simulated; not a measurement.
{"formula": "C14H9F3N4O", "space_group": "P-1", "property": "effective masses", "method": {"name": "r²SCAN+rVV10 without spin–orbit coupling or phonons, as the bare bands' conductivity masses, averaged over each edge's carriers at 300 K", "program": "The DFT code and BoltzTraP2 26.3.1", "known_error": "We have no test on crystals of molecules or on bands as narrow as its electrons', whose masses depend strongly on the functional, and whose real carriers often hop as small polarons."}, "notes": ["A carrier's mass is the harmonic mean over directions.", "The distance to the next band is the least at one k-point, among the states within 0.1 eV of the edge.", "Values are capped at 50 mₑ. A heavier mass is only rough, and the interpolation's noise can make it far too light.", "Coordinates of k are in the reciprocal axes of the conventional cell.", "The remaining notes are on the crystal's structure and ground state.", "In a crystal of molecules, the gap in r²SCAN+rVV10 was typically 35 to 45% narrower than by G₀W₀ in our tests."], "structure": {"cell": {"a": 7.601, "b": 7.88, "c": 10.44, "alpha": 86.35, "beta": 76.98, "gamma": 86.1}, "sites": [["C", "2i", 0.0543, 0.2213, 0.418], ["C", "2i", 0.0675, 0.4946, 0.7163], ["C", "2i", 0.1041, 0.5014, 0.3123], ["C", "2i", 0.1166, 0.7729, 0.6096], ["C", "2i", 0.1166, 0.2711, 0.0414], ["C", "2i", 0.1233, 0.1142, 0.1022], ["C", "2i", 0.1642, 0.3572, 0.3788], ["C", "2i", 0.1766, 0.6311, 0.6776], ["C", "2i", 0.218, 0.6466, 0.278], ["C", "2i", 0.2733, 0.371, 0.0142], ["C", "2i", 0.2878, 0.0543, 0.136], ["C", "2i", 0.3802, 0.6699, 0.3177], ["C", "2i", 0.4285, 0.8302, 0.27], ["C", "2i", 0.4217, 0.0786, 0.6995], ["H", "2i", -0.0062, 0.3267, 0.0158], ["H", "2i", 0.008, 0.036, 0.1273], ["H", "2i", 0.1026, 0.1114, 0.4707], ["H", "2i", 0.1139, 0.3839, 0.769], ["H", "2i", 0.2028, 0.8786, 0.5787], ["H", "2i", 0.2972, 0.3507, 0.4008], ["H", "2i", 0.3068, 0.6287, 0.704], ["H", "2i", 0.4493, 0.5863, 0.3782], ["H", "2i", 0.4617, 0.6389, 0.9606], ["O", "2i", 0.281, 0.5179, 0.962], ["N", "2i", 0.1715, 0.7839, 0.2089], ["N", "2i", 0.2999, 0.8954, 0.2042], ["N", "2i", 0.4228, 0.2927, 0.0509], ["N", "2i", 0.4334, 0.1392, 0.1103], ["F", "2i", 0.2842, 0.0492, 0.8026], ["F", "2i", 0.3499, 0.1746, 0.6102], ["F", "2i", 0.4798, 0.9284, 0.6453]], "relaxed_in": "r²SCAN+rVV10", "starting_structure": "a measured one from the Crystallography Open Database"}, "values": {"electron_mass_mₑ": 6.6, "electron_masses_by_direction_mₑ": {"at 7° from b": 2.5, "at 8° from the normal to the bc plane": 22, "at 6° from c": "over 50"}, "electron_density_of_states_mass_mₑ": 8.2, "effective_density_of_conduction_states_at_300_K_per_cm3": 5.8e+20, "conduction_bottom_at": "zone-boundary point k = (0, 0.5, 0)", "distance_to_the_next_conduction_band_eV": 0.0, "hole_mass_mₑ": 2.1, "hole_masses_by_direction_mₑ": {"at 18° from [11−1]": 0.91, "at 3° from [1−1−1]": 3.3, "at 19° from [101]": "over 50"}, "hole_density_of_states_mass_mₑ": 4.5, "effective_density_of_valence_states_at_300_K_per_cm3": 2.4e+20, "valence_top_at": "zone-boundary point k = (0.5, 0, 0.5)", "distance_to_the_next_valence_band_eV": 0.16}, "ground_state": {"method": "r²SCAN+rVV10", "program": "dft", "energy_above_hull_meV_per_atom": 329, "magnetic_order": "none"}, "notes_on_the_results": {"notes": ["Holes, whose edge lies at the zone-boundary point k = (0.5, 0, 0.5): 0.91 mₑ at 18° from [11−1], 3.31 at 3° from [1−1−1] and 430 at 19° from [101], with a harmonic mean of 2.14. Their density-of-states mass, with all bands and valleys, is 4.54 mₑ. At the edge's own wavevector, the next band lies 0.46 eV lower. Among the states within 0.1 eV of the edge, that vertical distance falls to about 0.16 eV.", "The remaining notes are on the crystal's structure and ground state.", "Its volume ends 8% smaller and its cell's c ends 7% shorter than in the measured structure from which it began. The calculation leaves out thermal and zero-point expansion."]}, "run_times": {"this_property": ["r²SCAN+rVV10 single point with band energies, 6 runs (62 atoms, 18 k-points): from 27 s (bands at 50 k-points) to 1.8 min (bands at 320 k-points) on 16 vCPUs (Intel Xeon), summing to 7.5 min.", "BoltzTraP2, band interpolation and Boltzmann transport (62 atoms, 5 bands, 709 irreducible k-points): 21 s on 4 vCPUs (AMD EPYC).", "Together these used 2.0 vCPU-hours."]}}